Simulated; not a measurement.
{"formula": "RbPu(CO3)2", "space_group": "C2/c", "property": "effective masses", "method": {"name": "r²SCAN without spin–orbit coupling or phonons, as the bare bands' conductivity masses, averaged over each edge's carriers at 300 K", "program": "The DFT code and BoltzTraP2 26.3.1"}, "notes": ["A carrier's mass is the harmonic mean over directions.", "The distance to the next band is the least at one k-point, among the states within 0.1 eV of the edge.", "The moments are held in their order, which a real crystal may have lost at 300 K. Another order, even of nearly the same energy, can halve or double a heavy mass.", "Values are capped at 50 mₑ. A heavier mass is only rough, and the interpolation's noise can make it far too light.", "In reality an actinide's 5f bands are much changed by spin–orbit coupling and by correlation, which are left out, so the figures for any edge that is made of them are only a rough guide.", "The remaining notes are on the crystal's structure and ground state.", "A partly filled 5f shell has several states in r²SCAN, and a calculation can end in one that is up to 0.1 eV per atom above the lowest, with another gap and another ranking of the magnetic orders.", "r²SCAN puts the filled 5f levels of plutonium too high and the empty ones too low, so the real gap may be much wider than r²SCAN's, as it was by 1.5 to 2 eV in our tests of three dioxides.", "With spin–orbit coupling a gap in r²SCAN is usually too narrow, so it needn't be nearer the real one than the gap without.", "r²SCAN can choose the wrong magnetic order, or give one to a crystal that really has none."], "caution": "Some of these results are doubtful; see the notes after them.", "values": {"electron_mass_mₑ": "over 50", "electron_masses_by_direction_mₑ": {"at 3° from [101]": "over 50", "at 17° from [10−1]": "over 50", "along b": "over 50"}, "electron_density_of_states_mass_mₑ": 37, "effective_density_of_conduction_states_at_300_K_per_cm3": 5.7e+21, "distance_to_the_next_conduction_band_of_its_spin_eV": 0.0, "hole_mass_mₑ": "over 50", "hole_masses_by_direction_mₑ": {"at 14° from [10−1]": "over 50", "along [101]": "over 50", "along b": "over 50"}, "hole_density_of_states_mass_mₑ": 34, "effective_density_of_valence_states_at_300_K_per_cm3": 5.1e+21, "distance_to_the_next_valence_band_of_its_spin_eV": 0.0}, "structure": {"cell": {"a": 8.893, "b": 9.773, "c": 7.149, "beta": 111.04}, "sites": [["Rb", "4e", 0, 0.118, 0.25], ["Pu", "4e", 0, 0.6068, 0.25], ["C", "8f", 0.2262, 0.382, 0.2546], ["O", "8f", 0.0865, 0.3821, 0.1092], ["O", "8f", 0.1749, 0.2159, 0.7244], ["O", "8f", 0.2424, 0.0172, 0.6226]], "relaxed_in": "r²SCAN", "starting_structure": "a calculated one from the Alexandria database"}, "ground_state": {"method": "r²SCAN", "program": "dft", "energy_above_hull_meV_per_atom": 0, "magnetic_order": "antiferromagnetic"}, "notes_on_the_results": {"notes": ["Electrons: 170 mₑ at 3° from [101], 2200 at 17° from [10−1] and 3600 along b, with a harmonic mean of 460. Their density-of-states mass, with all bands and valleys, is 37.3 mₑ. At the edge's own wavevector, the next band of its spin lies 0.01 eV higher. Among the states within 0.1 eV of the edge, that vertical distance falls to zero.", "Holes: 450 mₑ at 14° from [10−1], 1000 along [101] and 2500 along b, with a harmonic mean of 830. Their density-of-states mass, with all bands and valleys, is 34.5 mₑ. At the edge's own wavevector, the next band of its spin lies 0.01 eV lower. Among the states within 0.1 eV of the edge, that vertical distance falls to zero.", "The gap of these bands, 0.91 eV, is well under HSE06's, 3.63, so their edges may be other states than the real ones, or have other shapes.", "The magnetic cell is twice as large as the crystal's primitive cell. That folds the bands, so the next band can be the same one, brought from another wavevector.", "The remaining notes are on the crystal's structure and ground state.", "The ground state's moments on plutonium are the spins alone, without the orbital moments that spin–orbit coupling brings. The real moments on plutonium, and their order, may be quite different, or they may vanish.", "The ground state's band edges weren't searched for again with spin–orbit coupling, so its gap with that may be too wide."], "on_the_method": {"known_error": "We have no test on magnets or on bands as narrow as its electrons' and holes', whose masses depend strongly on the functional, and whose real carriers often hop as small polarons."}}, "run_times": {"this_property": ["r²SCAN single point with band energies, 5 runs (40 atoms, 72 k-points, spin-polarised): from 40 s (bands at 32 k-points) to 6.3 min (bands at 320 k-points) on 16 vCPUs, summing to 12 min.", "BoltzTraP2, band interpolation and Boltzmann transport (40 atoms, 16 bands, 32 irreducible k-points): 4 s on 4 vCPUs (AMD EPYC).", "Together these used 3.1 vCPU-hours."]}}